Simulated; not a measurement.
{"material": "amorphous SiO₂/largely crystalline HfO₂ with an oxide layer of 75% Sc and 25% Ba", "family": "dipole layers between amorphous silica and largely crystalline hafnia", "design": {"dopant": "Ba", "codopant": "Sc", "share": 75}, "added_cations_1e14_per_cm2": {"Ba": 1.81, "Sc": 5.44}, "method": "Learned potentials made this structure. NEP89 quenched the two films, and PET-MAD relaxed them, and then, with every mass set to 25 u, melted the middle of the stack at 5000 K, held it at 3200 K for 4.5 ps, cooled it to 1400 K in 9 ps and then to 100 K, and relaxed it. r²SCAN at 500 eV (PAW, Γ point, dipole correction) then relaxed it for up to 12 steps, towards 0.12 eV/Å. Atoms tagged 0 stayed where the potentials put them, and those tagged 2 moved as one body. The undoped stacks' and crystalline oxides' values were calculated beforehand in the DFT code, with the same PAW files. A threshold shift is the vacuum step of a blank, which is the same stack with a layer of HfO₂, less this stack's.", "check_against_measurements": "This method missed its check: for six elements, differences between mean shifts were 0.32 V off, where 0.25 was allowed and predicting no change gives 0.44. That supports a large change's direction, and not its size. The other quantities are unchecked. No measured shift was compared for Ba. Measured with Sc alone, in other stacks: −0.05 V for a whole film of its oxide, with fixed charge taken out (Adachi et al., ECS Transactions 11(4), 157, 2007).", "limits": "There is no silicon channel, gate metal or fixed charge, and the layer was put at the interface by hand. The potentials have no explicit long-range electrostatics. PET-MAD's energies favour large dipoles more than r²SCAN's do, so it probably exaggerates differences between layers. The slab's free faces can set its gap. The melt's height is fixed by an assumed volume for each oxide, which the added thickness mostly repeats.", "note": "This is one small glass. Its step scatters from glass to glass by 0.6 to 1.2 V, depending on the layer, so only the mean of many is a prediction. A state's shares are as the DFT code divides it among the atoms, and another division would give other shares.", "zero_of_the_shifts": "The blank only adds HfO₂ to HfO₂, which should shift nothing, yet its vacuum step lies 0.26 ± 0.05 V from that of the stack with no layer, for an unknown cause. So the zero of these shifts is unsure by about that much, and those from the blank were mostly more negative than the measured ones.", "threshold_shift_of_all_cells_V": {"mean": -0.555, "standard_error": 0.081, "cells": 128, "mean_from_the_stack_with_no_layer": -0.291}, "r2SCAN": {"vacuum_step_hafnia_less_silica_eV": -0.698, "slab_gap_eV": 3.969, "highest_filled_state_shares": {"Si": 0.0, "O": 0.95, "Hf": 0.05, "Sc": 0.0, "Ba": 0.0}, "lowest_empty_state_shares": {"Si": 0.01, "O": 0.3, "Hf": 0.15, "Sc": 0.54, "Ba": 0.01}, "threshold_shift_V": -0.569, "largest_force_left_eV_per_angstrom": 0.443, "dopants": {"Ba": {"effective_coordination_number": 5.87, "oxygen_bond_angstrom": 2.806, "share_of_its_oxygens_on_Si": 0.57, "share_of_its_oxygens_on_Hf": 0.5}, "Sc": {"effective_coordination_number": 4.91, "oxygen_bond_angstrom": 2.078, "share_of_its_oxygens_on_Si": 0.27, "share_of_its_oxygens_on_Hf": 0.68}}, "Si_O_Si_bridges": 44, "oxygens_on_one_Si": 9, "O_O_bonds": 0}, "structure_from_the_learned_potentials": {"cell_angstrom": [10.5, 10.5, 29.0], "elements": "Si O Si O O O O O O Si O O Si O O O Si O O O Si O O O Si O O O O O Si O Si Si Si Si Si Si O O O O O Si Si O O O Si O O Si O Si Si O O Si O Si O O O O Si O O O O O Si O O O O Hf O O O O Hf O O Hf O Hf Hf O O O O O Hf O Hf O Hf O Hf Hf Hf O Hf O Hf O Hf O Hf O O Hf O O Hf O Hf O O O O O O Hf Hf Hf Hf O O O O Hf O O O O O O O O O Hf O O Sc O O O O O O O O O O Sc Ba O Sc Sc Sc Sc Ba", "tags": "1101011001111011100000001111101011110001110010010010100110011011100100011222211212221212111121121112121222112221121122111211122112222222111122121111111111111111111", "positions_angstrom": [[0.609, 0.603, 14.139], [8.353, 2.363, 13.06], [9.562, 9.841, 6.592], [0.671, 5.652, 9.694], [8.583, 8.67, 5.984], [0.71, 10.291, 12.711], [2.287, 1.738, 12.128], [3.155, 3.699, 8.147], [9.185, 4.072, 5.888], [3.383, 5.701, 11.532], [1.751, 0.047, 10.128], [10.362, 7.235, 11.607], [8.227, 7.628, 9.542], [2.905, 9.26, 7.88], [3.997, 9.106, 10.318], [5.618, 3.318, 9.98], [2.596, 9.282, 9.495], [1.441, 1.63, 7.583], [7.373, 2.01, 6.067], [2.531, 6.176, 7.597], [7.741, 3.559, 6.518], [5.068, 5.57, 7.877], [2.299, 7.861, 5.657], [6.284, 1.317, 8.338], [1.152, 0.787, 11.455], [1.265, 3.157, 9.918], [9.752, 7.721, 9.057], [4.598, 4.804, 12.116], [10.131, 1.389, 11.203], [8.574, 0.166, 7.609], [7.401, 9.053, 12.1], [7.752, 3.458, 8.174], [4.25, 8.694, 11.877], [6.858, 2.558, 9.22], [5.674, 3.693, 11.571], [8.583, 1.483, 11.706], [7.122, 0.737, 7.082], [2.515, 6.272, 5.98], [0.587, 4.054, 7.603], [3.757, 9.81, 12.88], [5.485, 2.416, 12.555], [3.58, 5.724, 9.952], [2.121, 0.061, 5.679], [1.067, 1.28, 6.014], [8.448, 5.319, 11.69], [4.037, 5.784, 5.503], [10.129, 0.573, 5.68], [1.749, 7.975, 9.849], [3.575, 5.255, 8.432], [0.416, 9.106, 7.104], [7.108, 4.38, 11.812], [7.108, 8.424, 6.683], [9.814, 4.33, 11.513], [5.492, 5.781, 6.317], [1.964, 9.177, 6.554], [7.925, 8.761, 10.628], [5.861, 8.487, 12.154], [1.657, 3.068, 8.319], [7.347, 8.009, 8.243], [0.786, 4.478, 10.768], [8.036, 6.211, 10.373], [6.373, 9.893, 6.524], [3.551, 7.193, 12.19], [1.959, 4.943, 11.861], [0.378, 7.202, 10.114], [0.985, 2.749, 5.305], [1.237, 5.369, 5.432], [7.795, 2.003, 10.405], [6.233, 7.219, 6.051], [6.572, 4.59, 5.99], [0.334, 4.105, 6.002], [8.568, 5.701, 13.273], [0.986, 6.843, 19.982], [2.404, 8.071, 21.875], [0.641, 3.138, 23.69], [4.153, 6.958, 22.161], [5.898, 5.551, 21.676], [0.693, 1.505, 20.047], [2.093, 0.46, 14.78], [7.657, 0.331, 23.626], [5.997, 0.407, 19.596], [4.149, 3.142, 23.688], [0.647, 0.329, 23.632], [4.146, 1.707, 22.163], [4.067, 1.026, 19.991], [0.653, 6.955, 22.168], [7.615, 2.702, 17.316], [7.645, 3.14, 23.686], [5.914, 3.389, 16.054], [4.237, 4.276, 18.699], [7.901, 9.69, 19.197], [4.224, 6.737, 19.94], [9.395, 4.29, 23.263], [7.216, 4.122, 18.639], [4.222, 2.836, 16.943], [2.391, 0.294, 21.678], [9.366, 0.543, 19.555], [0.607, 4.892, 14.571], [2.551, 9.978, 16.48], [2.395, 4.29, 23.263], [2.209, 0.144, 19.632], [5.897, 2.822, 21.868], [2.444, 5.412, 19.533], [4.145, 5.581, 23.629], [0.643, 1.704, 22.161], [4.159, 8.39, 23.69], [5.95, 5.34, 19.445], [4.086, 0.893, 16.426], [5.898, 4.291, 23.257], [7.652, 8.39, 23.688], [5.903, 8.074, 21.866], [7.554, 7.944, 18.272], [1.114, 4.084, 19.315], [9.396, 5.55, 21.682], [7.993, 10.064, 14.898], [2.461, 6.556, 17.827], [9.406, 9.543, 23.259], [9.406, 8.072, 21.874], [5.562, 9.266, 18.447], [6.169, 0.486, 14.482], [7.637, 0.777, 16.466], [0.658, 8.387, 23.695], [7.342, 6.846, 19.926], [4.167, 7.666, 18.014], [0.698, 7.853, 18.251], [7.648, 1.706, 22.157], [5.906, 9.54, 23.258], [7.62, 1.55, 20.082], [5.923, 6.612, 17.714], [5.9, 0.298, 21.676], [7.644, 5.583, 23.635], [7.653, 6.957, 22.162], [4.149, 0.331, 23.631], [2.394, 2.818, 21.878], [9.401, 0.297, 21.671], [2.389, 5.546, 21.68], [2.772, 9.072, 18.544], [1.166, 8.581, 16.383], [2.224, 3.382, 16.77], [0.362, 2.218, 14.196], [0.647, 5.579, 23.64], [2.404, 9.54, 23.263], [4.187, 8.726, 16.237], [9.395, 2.825, 21.869], [5.708, 10.336, 16.581], [9.949, 10.311, 14.921], [9.348, 7.412, 17.726], [0.306, 9.577, 19.255], [1.913, 0.937, 17.815], [7.991, 8.458, 13.496], [3.785, 2.844, 14.691], [8.307, 3.419, 15.519], [9.43, 1.994, 18.076], [7.202, 8.693, 16.14], [5.837, 1.656, 18.021], [0.839, 2.657, 18.141], [0.292, 7.432, 13.994], [7.852, 0.114, 12.289], [9.512, 3.868, 14.028], [3.781, 1.25, 13.352], [1.896, 3.452, 14.831], [6.614, 2.433, 14.328], [6.43, 6.659, 14.647]]}, "structure_after_r2SCAN": {"cell_angstrom": [10.5, 10.5, 29.0], "elements": "Si O Si O O O O O O Si O O Si O O O Si O O O Si O O O Si O O O O O Si O Si Si Si Si Si Si O O O O O Si Si O O O Si O O Si O Si Si O O Si O Si O O O O Si O O O O O Si O O O O Hf O O O O Hf O O Hf O Hf Hf O O O O O Hf O Hf O Hf O Hf Hf Hf O Hf O Hf O Hf O Hf O O Hf O O Hf O Hf O O O O O O Hf Hf Hf Hf O O O O Hf O O O O O O O O O Hf O O Sc O O O O O O O O O O Sc Ba O Sc Sc Sc Sc Ba", "tags": "1101011001111011100000001111101011110001110010010010100110011011100100011222211212221212111121121112121222112221121122111211122112222222111122121111111111111111111", "positions_angstrom": [[0.767, 0.364, 14.095], [8.5, 2.262, 13.053], [9.562, 9.841, 6.592], [0.945, 5.555, 9.666], [8.583, 8.67, 5.984], [0.94, 10.15, 12.621], [2.426, 1.752, 12.254], [3.155, 3.699, 8.147], [9.185, 4.072, 5.888], [3.562, 5.598, 11.528], [1.962, 0.136, 10.122], [10.156, 6.839, 11.424], [8.247, 7.504, 9.475], [2.905, 9.26, 7.88], [3.973, 8.869, 10.18], [5.876, 3.42, 10.048], [2.57, 9.259, 9.489], [1.441, 1.63, 7.583], [7.373, 2.01, 6.067], [2.531, 6.176, 7.597], [7.741, 3.559, 6.518], [5.068, 5.57, 7.877], [2.299, 7.861, 5.657], [6.284, 1.317, 8.338], [1.344, 0.79, 11.489], [1.356, 3.06, 9.923], [9.736, 7.378, 8.868], [4.775, 4.737, 12.131], [10.296, 1.339, 11.252], [8.574, 0.166, 7.609], [7.513, 8.954, 11.918], [7.752, 3.458, 8.174], [4.352, 8.561, 11.728], [6.956, 2.519, 9.241], [5.995, 3.754, 11.645], [8.732, 1.423, 11.688], [7.122, 0.737, 7.082], [2.515, 6.272, 5.98], [0.587, 4.054, 7.603], [3.818, 9.673, 12.702], [5.775, 2.356, 12.451], [3.678, 5.705, 9.948], [2.121, 0.061, 5.679], [1.067, 1.28, 6.014], [8.817, 5.518, 11.711], [4.037, 5.784, 5.503], [10.129, 0.573, 5.68], [1.523, 8.105, 9.941], [3.575, 5.255, 8.432], [0.416, 9.106, 7.104], [7.36, 4.519, 12.069], [7.108, 8.424, 6.683], [9.969, 4.242, 11.45], [5.492, 5.781, 6.317], [1.964, 9.177, 6.554], [8.228, 8.734, 10.515], [5.971, 8.51, 11.752], [1.657, 3.068, 8.319], [7.347, 8.009, 8.243], [0.951, 4.389, 10.775], [7.968, 6.166, 10.381], [6.373, 9.893, 6.524], [3.666, 7.097, 12.167], [2.127, 4.863, 11.845], [0.357, 7.021, 9.965], [0.985, 2.749, 5.305], [1.237, 5.369, 5.432], [7.95, 1.898, 10.356], [6.233, 7.219, 6.051], [6.572, 4.59, 5.99], [0.334, 4.105, 6.002], [9.056, 5.686, 13.355], [1.258, 6.662, 19.81], [2.698, 7.916, 21.705], [0.935, 2.982, 23.52], [4.447, 6.802, 21.992], [6.193, 5.396, 21.506], [0.965, 1.4, 19.875], [2.272, 0.341, 14.715], [7.952, 0.175, 23.457], [6.301, 0.298, 19.408], [4.443, 2.986, 23.519], [0.942, 0.173, 23.463], [4.441, 1.551, 21.994], [4.36, 0.946, 19.777], [0.947, 6.799, 21.999], [7.948, 2.71, 17.134], [7.939, 2.985, 23.516], [6.166, 3.408, 15.932], [4.531, 4.147, 18.52], [8.189, 9.62, 18.96], [4.515, 6.599, 19.775], [9.69, 4.135, 23.094], [7.523, 4.033, 18.527], [4.471, 2.747, 16.796], [2.686, 0.139, 21.509], [9.664, 0.425, 19.394], [1.016, 4.578, 14.367], [2.783, 9.831, 16.365], [2.689, 4.134, 23.094], [2.486, 0.058, 19.46], [6.191, 2.667, 21.699], [2.732, 5.266, 19.368], [4.44, 5.426, 23.46], [0.937, 1.549, 21.992], [4.454, 8.234, 23.52], [6.241, 5.24, 19.306], [4.283, 0.774, 16.534], [6.192, 4.136, 23.088], [7.947, 8.235, 23.518], [6.198, 7.919, 21.697], [7.825, 7.861, 18.127], [1.455, 3.913, 19.044], [9.69, 5.395, 21.513], [8.152, 9.911, 14.601], [2.758, 6.431, 17.68], [9.7, 9.387, 23.089], [9.701, 7.917, 21.705], [5.828, 9.131, 18.318], [6.054, 0.25, 14.27], [7.829, 1.085, 15.703], [0.952, 8.232, 23.526], [7.622, 6.746, 19.768], [4.45, 7.562, 17.874], [0.962, 7.719, 18.124], [7.943, 1.551, 21.988], [6.2, 9.384, 23.089], [7.926, 1.417, 19.938], [6.221, 6.501, 17.555], [6.195, 0.142, 21.506], [7.938, 5.427, 23.466], [7.947, 6.802, 21.993], [4.444, 0.175, 23.462], [2.688, 2.663, 21.708], [9.696, 0.142, 21.502], [2.684, 5.391, 21.51], [3.032, 8.948, 18.412], [1.44, 8.39, 16.229], [2.5, 3.163, 16.494], [0.421, 1.947, 14.226], [0.941, 5.424, 23.47], [2.699, 9.384, 23.094], [4.442, 8.63, 16.113], [9.689, 2.669, 21.7], [5.908, 10.208, 16.372], [10.119, 9.948, 14.765], [9.604, 7.281, 17.569], [0.58, 9.423, 19.143], [2.013, 0.747, 17.638], [7.98, 8.27, 13.305], [4.178, 2.563, 14.59], [8.647, 3.783, 15.558], [9.656, 1.796, 17.836], [7.497, 8.744, 16.052], [6.322, 1.444, 17.762], [1.071, 2.525, 17.844], [0.808, 7.174, 13.885], [8.018, 0.002, 12.24], [9.767, 3.753, 13.946], [4.212, 1.046, 13.221], [2.182, 3.024, 14.502], [6.744, 2.234, 14.311], [7.075, 6.032, 14.916]]}, "run_times": ["melt and quench of 2 cells with the learned potential PET-MAD, 64 runs (163 atoms): 2,089 to 5,390 s each on 4 vCPUs (AMD EPYC, Intel Xeon).", "r²SCAN relaxation, 128 runs (163 atoms): 116 to 1,160 s each on 16 vCPUs (AMD EPYC, Intel Xeon).", "HSE06 single point, 4 runs (163 atoms): 442 to 1,558 s each on 16 vCPUs (AMD EPYC, Intel Xeon)."]}